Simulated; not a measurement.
{"formula": "MnCo2Ga8", "space_group": "Cmmm", "property": "relaxed structure and formation energy", "method": {"name": "r²SCAN", "program": "dft", "known_error": "On magnetic metals in our tests, it missed measured formation enthalpies by 0.08 eV per atom and volumes by 2% on average. Its competing phases and elements may have used any of our builds. Put on one zero, their energies agreed within 0.13 meV per atom in nine of ten, but about one magnetic run in fifty ended in another state."}, "notes": ["A learned potential took the relaxation's first steps, and DFT finished it. No distortion of lower symmetry was looked for, except any that an order of spins or orbitals brings, so the crystal may be unstable against one.", "The hull is built from a list of measured and predicted phases of these elements, in the same method. Most of those were relaxed by a learned potential and then loosely by DFT, which in a few left the potential's cell as it was.", "In our tests the cohesive energies of 22 transition metals missed by 0.4 eV per atom on average, and a compound carries its elements' errors in proportion.", "The states at the Fermi level are averaged over about 0.1 eV.", "A label such as Ga1 counts that element's sites, in the structure's order.", "The formation energy is relative to antiferromagnetic δ-Mn (lower in r²SCAN than its usual form), ferromagnetic fcc Co (lower in r²SCAN than its usual form) and α-Ga.", "Our list of phases has no other structure of this formula, so none was compared.", "r²SCAN puts the magnetic metals Cr, Fe and Co too low in energy beside many of their compounds, so one that has been made can seem unstable, most of all where that element is among its competing phases. In our tests, the formation energies of CoSb, Co₂P, Zr₂Co, HfCo₂, FeGe, FeSi and Cr₃Si lay about 0.1 to 0.2 eV per atom above measured ones, but those of Pt's alloys with Cr or Fe (CrPt₃, FePt, FePt₃ and Fe₃Pt) lay about as far below.", "r²SCAN can give a metal moments that are too large, or that the real one lacks, and can choose the wrong order."], "caution": "Some of these results are doubtful; see the notes after them.", "structure": {"cell": {"a": 8.168, "b": 10.494, "c": 4.155}, "sites": [["Mn", "2a", 0, 0, 0], ["Co", "4i", 0, 0.2449, 0], ["Ga", "4j", 0, 0.132, 0.5], ["Ga", "4j", 0, 0.3815, 0.5], ["Ga", "8p", 0.236, 0.3756, 0]], "relaxed_in": "r²SCAN", "before_relaxation": {"source": "a calculated one from the Alexandria database", "space_group": "Cmmm", "cell": {"a": 8.145, "b": 10.714, "c": 4.122}, "sites": [["Mn", "2a", 0, 0, 0], ["Co", "4i", 0, 0.2487, 0], ["Ga", "4j", 0, 0.1296, 0.5], ["Ga", "4j", 0, 0.3817, 0.5], ["Ga", "8p", 0.2401, 0.3768, 0]]}}, "values": {"formation_energy_eV_per_atom": -0.148, "energy_above_hull_meV_per_atom": 38, "cohesive_energy_eV_per_atom": 3.37, "band_gap_eV": 0.0, "states_at_fermi_level_per_eV_per_atom": 0.34, "unenhanced_sommerfeld_coefficient_mJ_per_K2_per_mol_of_atoms": 0.8, "density_g_per_cm3": 6.81, "volume_Å3_per_atom": 16.19, "magnetic_order": "antiferromagnetic", "kind_of_order_is_decided_in_this_method": false, "net_moment_μB_per_formula_unit": 0.0, "dimensions_of_bonding": 3, "is_polar": false, "nearest_neighbours_Å": {"Co–Ga": 2.37, "Ga–Ga": 2.49, "Mn–Ga": 2.5}, "neighbours": {"Mn": "8 Ga (4 at 2.50 and 4 at 2.52 Å) and 2 Co at 2.57 Å", "Co": "8 Ga at 2.37 to 2.52 Å and 1 Mn at 2.57 Å", "Ga1": "2 Co at 2.39 Å, 2 Mn at 2.50 Å and 6 Ga (1 at 2.62, 1 at 2.77 and 4 at 3.00 Å)", "Ga2": "6 Ga (1 at 2.49, 1 at 2.62 and 4 at 2.83 Å) and 2 Co at 2.52 Å", "Ga3": "2 Co at 2.37 and 2.50 Å, 1 Mn at 2.52 Å and 6 Ga at 2.61 to 3.00 Å"}, "lowest_mixture_of_other_formulas": [{"formula": "CoGa3", "space_group": "P4_2/mnm", "share_of_atoms": 0.727, "formation_energy_eV_per_atom": -0.187, "structure_is_from": "the Materials Project"}, {"formula": "MnGa4", "space_group": "Im-3m", "share_of_atoms": 0.151, "formation_energy_eV_per_atom": -0.14, "structure_is_from": "the Materials Project"}, {"formula": "MnGa", "space_group": "P4/mmm", "share_of_atoms": 0.121, "formation_energy_eV_per_atom": -0.236, "structure_is_from": "the Materials Project"}], "energy_above_that_mixture_meV_per_atom": 38}, "notes_on_the_results": {"notes": ["The magnetic order is undecided, since the lowest states are too close to rank with confidence.", "In its magnetic order, a distortion shifts atoms by up to 0.02 Å, which is averaged out in the structure that is given."]}, "run_times": {"relaxation_and_ground_state": ["The learned potential PET-OMat, first guess at the structure, which DFT may not use (11 atoms): 8 s on 4 vCPUs (Intel Xeon).", "r²SCAN single point, 10 runs: from 7 s (11 atoms, 216 k-points, light settings) to 2.7 min (22 atoms, 160 k-points, spin-polarised, light settings) on 4 vCPUs, summing to 7.8 min.", "r²SCAN single point, 3 runs (22 atoms, spin-polarised, light settings): from 8 s (108 k-points) to 24 s (160 k-points) on 16 vCPUs (AMD EPYC), summing to 45 s.", "r²SCAN single point (22 atoms, 126 k-points, spin-polarised, light settings): 3 s on one H100 GPU.", "r²SCAN relaxation, 2 runs (spin-polarised): 4 s (11 atoms, 240 k-points, 6 steps) and 4 s (22 atoms, 120 k-points, 5 steps) on one H100 GPU.", "r²SCAN single point, 6 runs (spin-polarised, light settings): from 52 s (11 atoms, 216 k-points) to 3.6 min (22 atoms, 160 k-points) on 4 vCPUs, summing to 12 min.", "r²SCAN single point, 2 runs (22 atoms, 108 k-points, spin-polarised, light settings): 28 to 43 s each on 16 vCPUs.", "r²SCAN single point with band energies (22 atoms, 252 k-points, bands at 192 k-points, spin-polarised): 93 s on 16 vCPUs (AMD EPYC).", "Together these used 2.2 vCPU-hours and 12 s of an H100."]}}